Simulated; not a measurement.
{"formula": "LaRh12B6", "space_group": "R-3m", "property": "electric field gradients and quadrupole couplings", "method": {"name": "r²SCAN", "program": "dft", "known_error": "In our tests on 74 crystals, 83 quadrupole couplings of various elements lay typically 10% from the measured ones, and within 25% four times in five, though small ones can be far off."}, "notes": ["The gradients are for atoms at rest. Vzz is the tensor's principal value of largest size. A coupling is the size of eQVzz/h, for the isotope's tabulated quadrupole moment Q (Stone, IAEA, INDC(NDS)-0833, 2021). A site's number counts its element's sites in the structure's order."], "caution": "Some of these results are doubtful; see the notes after them.", "values": {"sites": {"La": {"Vzz_1e21_V_per_m2": -4.13, "asymmetry": 0.0, "isotope": "139La", "quadrupole_coupling_size_MHz": 20.6, "highest_NQR_line_MHz": 4.4}, "Rh1": {"Vzz_1e21_V_per_m2": -7.26, "asymmetry": 0.96}, "Rh2": {"Vzz_1e21_V_per_m2": 4.27, "asymmetry": 0.29}, "B": {"Vzz_1e21_V_per_m2": 0.55, "asymmetry": 0.8, "Vzz_axis": "at 84° to its shortest bond (to Rh)", "isotope": "11B", "quadrupole_coupling_size_MHz": 0.542, "highest_NQR_line_MHz": 0.298}}}, "structure": {"cell": {"a": 10.188, "c": 8.002}, "sites": [["La", "3a", 0, 0, 0], ["Rh", "18g", 0.3658, 0, 0.5], ["Rh", "18h", 0.0883, 0.9117, 0.3633], ["B", "18h", 0.1446, 0.8554, 0.6241]], "relaxed_in": "r²SCAN", "starting_structure": "a calculated one from the Alexandria database"}, "ground_state": {"method": "r²SCAN", "program": "dft", "energy_above_hull_meV_per_atom": 19, "magnetic_order": "none"}, "notes_on_the_results": {"notes": ["By Löwdin's projections, B's p orbital along the axis of Vzz holds 0.80 electrons, and the two across it 0.86 each on average. These counts move charge from anions to cations, so they compare only between sites with like neighbours, and to about 0.03 electron. In our tests an imbalance of under 0.2 electron followed the gradient poorly.", "At La, Rh1 and Rh2, a coarser mesh of k-points may change the gradient by up to a quarter, or by 0.04 × 10²¹ V/m² where it is small.", "Where the asymmetry is near 1, Vzz's sign and axis say little."]}, "run_times": {"this_property": ["r²SCAN single point with electric field gradients, 2 runs (19 atoms): 9 s (448 k-points) and 18 s (800 k-points) on 16 vCPUs (Intel Xeon).", "r²SCAN single point (19 atoms, 448 k-points): 18 s on 16 vCPUs (Intel Xeon).", "Together these used 12 vCPU-minutes."]}}